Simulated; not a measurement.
{"fragment": "Mo(cyclo[C(CHCH3)CHCHCHCHCH])", "formula": "MoC8H9", "face": "Mo(110)", "about": "Part of a network of reactions for the thermal atomic layer deposition of Mo on itself. The slab was cut from the crystal at rev-vdW-DF2's lattice (a = 3.149 Å), and is 6.7 Å thick, with its lowest 50% of atoms held. In rev-vdW-DF2's tests of this slab with Cl, CO and an adatom, a finer k-mesh than the energies' moved an energy of adsorption by up to 0.03 eV (1.5%), a wider cell (where the site was the same) by 0.02 eV (0.8%), and more held layers by 0.02 eV (0.9%), where the percentages are of those energies' mean size. ", "method": "Plane-wave PAW DFT. rev-vdW-DF2 made the structures and vibrations, from starts that learned potentials proposed, and r²SCAN+rVV10, optB88-vdW and RPBE are single points on those structures. optB88-vdW is close kin to rev-vdW-DF2, so their agreement shows little, and RPBE has no dispersion, so it binds large fragments too weakly. A star marks what is adsorbed. Each fragment is alone in its cell on a clean face, where a film that grows is crowded and rough. Energies are electronic, with no zero-point energy unless they say so. The slab is Mo64, with its lowest 32 atoms held, in a cell of 1.12 nm² by 25 Å, with a dipole correction. Its k-mesh is 2×2 shifted for structures and 3×3 for energies, which are extrapolated from a Gaussian smearing of 0.2 eV. Each energy had a search for lower electronic states. rev-vdW-DF2's also tested for a magnet, and the other methods have spin only where it found one. Free molecules and solids were relaxed in rev-vdW-DF2 too, in cells and meshes of their own, and each method has one cutoff for them and the slab. Atoms count as bonded within 1.22 times the sum of their covalent radii plus 0.1 Å, and hollows of different stacking aren't told apart. Wavenumbers are with the slab held still, so by the reduced mass the stretch of a bond to one of its atoms is too low, by up to about half where that atom is much the lighter.", "search": "The learned potential PET-MAD relaxed 64 starts, which were made by docking it at random sites. It then tried 32 changes to the lowest. Another learned potential relaxed 96 more starts. DFT relaxed 7 of the proposed structures. Its state came from none of those searches' starts, but from a second search or a saddle's descent.", "known_errors": ["Against 9 binding energies of H, O and small molecules on Ru, Rh and Ir, derived from measurements, the mean absolute error was 0.33 eV (29% of the mean size) in rev-vdW-DF2, 0.49 (43%) in r²SCAN+rVV10, 0.33 (29%) in optB88-vdW and 0.29 (25%) in RPBE. In rev-vdW-DF2, all of them were too strong. RPBE's error is mostly that of NH₃ and two alkanes, which it binds too weakly or not at all. In rev-vdW-DF2, 7 differences between them of over 0.2 eV (0.61 on average) were 25% off, and 100% had the right sign. So rev-vdW-DF2 missed our pass mark (0.2 eV and 25%, with differences under 50% off and 85% right in sign). Trends between faces are barely tested. No measured case had a halogen, a precursor or a large ligand, or was on Mo or a compound.", "In all 26 whole reactions that were checked against tabulated enthalpies (of metal halides, carbonyls and RuO₄), all four methods put the way from the gaseous precursor to the film too far uphill, by a mean 1.6 to 1.9 eV a molecule (47% to 57% of the mean size). Their spread doesn't show this error, and how it's shared among the steps is unknown.", "A random 75 early fragments were searched again, about three times as hard and from another seed. In rev-vdW-DF2 that found a state over 0.1 eV lower (3% of a mean formation energy) in 6 of them, by at most 0.8 eV. The larger ones among them had had about 50 to 65 starts on PET-MAD, where later ones have 112."], "first_starts_that_became_something_else_on_PET-MAD": {"Mo([CH3][CH]1[C]2[CH][CH][CH]1[CH][CH]2)*": 3, "Mo(cyclo[CCH(CH3)CH(CHC)CHCH])* + H*": 1, "Mo([CH3][C]12[CH][C][C]1[C][CH][CH2]2)* + 2 H*": 1, "MoH(cyclo[C(CH)CH(CH3)CH(CHC)CH])*": 1}, "formation_energy_eV": {"reaction": "Mo(solid) + 8 CH4(g) → Mo(cyclo[C(CHCH3)CHCHCHCHCH])* + 11.5 H2(g)", "rev-vdW-DF2": 6.13, "r²SCAN+rVV10": 6.92, "optB88-vdW": 6.28, "RPBE": 9.24, "range": "3.11 eV, 44% of their mean size (0.79 eV without RPBE)", "signs": "agree"}, "in_rev-vdW-DF2": {"bonded": "Mo to 4 Mo; C to 1 Mo (×4); H to 1 Mo; C to 2 Mo (×4)", "bonds_to_the_slab_Å": {"Mo1–Mo(s)": [2.39, 2.39, 2.75, 2.93], "C2–Mo(s)": [2.58], "H5–Mo(s)": [2.04], "C6–Mo(s)": [2.46, 2.47], "C8–Mo(s)": [2.17], "C9–Mo(s)": [2.47, 2.65], "C11–Mo(s)": [2.2], "C13–Mo(s)": [2.51, 2.6], "C15–Mo(s)": [2.23], "C17–Mo(s)": [2.47, 2.56]}, "own_bonds_Å": {"C2–H5": 1.16, "C2–C6": 1.51, "C6–C8": 1.47, "C8–C9": 1.44, "Mo1–C11": 2.46, "C9–C11": 1.48, "Mo1–H12": 2.12, "C11–C13": 1.47, "C13–C15": 1.44, "C8–C17": 1.46, "C15–C17": 1.46}, "bader_charge_e": -1.39, "bader_charges_e": {"Mo1": 0.02, "C2": -0.04, "C6": -0.25, "C8": -0.14, "C9": -0.19, "C11": -0.26, "C13": -0.18, "C15": -0.18, "C17": -0.25}, "work_function_eV": {"clean": 4.84, "with_it": 3.73}, "d_band_centre_of_the_bonded_atoms_when_clean_eV": -0.21, "largest_move_of_a_slab_atom_Å": 0.17, "wavenumbers_cm-1": "81 111 125 144 167 216 225 233 245 249 277 296 348 428 500 521 546 565 644 666 714 829 840 851 865 886 931 939 961 1019 1040 1046 1063 1086 1160 1193 1242 1259 1302 1325 1338 1356 1391 1393 1530 2261 2550 2775 2931 2945 2982 3010 3027 3071", "poses_and_their_eV_above_it_on_the_structures_mesh": [["Mo to 4 Mo; C to 1 Mo (×4); H to 1 Mo; C to 2 Mo (×4)", 0.0], ["Mo to 4 Mo; C to 1 Mo (×5); C to 2 Mo; C to 3 Mo", 0.18], ["Mo to 4 Mo; C to 1 Mo (×5); C to 2 Mo; C to 3 Mo", 0.29], ["Mo to 4 Mo; C to 1 Mo (×3); C to 2 Mo (×2)", 0.71], ["Mo to 4 Mo; C to 1 Mo (×2); C to 2 Mo (×3)", 0.83], ["Mo to 4 Mo; C to 1 Mo (×4); C to 2 Mo; H to 1 Mo", 0.88]], "structure_Å": "Mo1 0.00 0.00 1.85; C2 -7.08 1.51 2.67; H3 -7.66 0.81 3.28; H4 -6.86 2.43 3.24; H5 -7.88 1.89 1.92; C6 -5.84 0.85 2.12; H7 -5.78 -0.21 2.41; C8 -4.54 1.52 2.25; C9 -3.34 0.71 2.22; H10 -3.43 -0.34 2.53; C11 -2.01 1.32 2.36; H12 -1.39 0.87 3.20; C13 -1.93 2.79 2.28; H14 -1.01 3.24 2.65; C15 -3.11 3.60 2.29; H16 -3.10 4.58 2.78; C17 -4.39 2.95 2.02; H18 -5.29 3.58 2.23; Mo(s) -0.83 -1.32 0.04; Mo(s) -1.77 1.28 0.17; Mo(s) 1.89 -1.34 0.06; Mo(s) 0.96 1.24 0.05; Mo(s) -7.20 1.27 0.10; Mo(s) -4.50 1.25 0.10; Mo(s) -2.68 3.81 0.11; Mo(s) -5.45 3.90 0.00"}, "notes_on_the_results": {"doubts": ["It has a ring that lies on the slab, and holds its Mo by only one carbon, so it's well on the way to splitting."]}, "run_times": ["a search for a fragment's poses with the learned potential PET-MAD (82 atoms): 273 s on 16 vCPUs (AMD EPYC).", "relaxations with a learned potential, and not DFT (82 atoms): 18 s on one shared H100.", "rev-vdW-DF2 relaxation of a slab, 8 runs (64 to 82 atoms): 29 to 525 s each on 16 vCPUs (AMD EPYC, Intel Xeon).", "rev-vdW-DF2 single point on a slab, with a search for lower electronic states, 3 runs (64 to 82 atoms): 20 to 463 s each on 16 vCPUs (AMD EPYC, Intel Xeon).", "r²SCAN+rVV10 single point on a slab, with a search for lower electronic states, 2 runs (64 to 82 atoms): 166 to 343 s each on 16 vCPUs (AMD EPYC, Intel Xeon).", "optB88-vdW single point on a slab, with a search for lower electronic states, 2 runs (64 to 82 atoms): 41 to 64 s each on 16 vCPUs (AMD EPYC).", "RPBE single point on a slab, with a search for lower electronic states, 2 runs (64 to 82 atoms): 45 to 51 s each on 16 vCPUs (AMD EPYC).", "rev-vdW-DF2 force constants of an adsorbate by finite differences in the DFT code, 3 runs (82 atoms): 744 to 1,329 s each on 16 vCPUs (Intel Xeon)."]}